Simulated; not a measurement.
{"series": "Crystals of Ti with 2 ligands bound by 1 N, 2 ligands bound by 1 N and 1 O", "what_changes": "the ligands, or the crystal's form", "about": "These values are gathered from the members' own records, and the series may have further members that aren't given here. A pair of members is compared in the methods that have both. The methods disagree on it if two put it in opposite orders, each by more than any stated margin, and it's otherwise too close to tell if one is within that margin. Signs are counted likewise. A percentage is null where the mean size is within the margin. Agreement between methods doesn't show that they're right.", "quantities": [{"quantity": "the static energy of sublimation, in kJ/mol", "methods_and_checks": ["Plane-wave PAW DFT in VASP 6.6.1, at 520 eV, without spin–orbit coupling. rev-vdW-DF2 relaxed the crystal, with its cell and in its starting symmetry unless a mode at Γ proved clearly unstable, and the free molecule. r²SCAN-D4, r²SCAN+rVV10 and, in all but the dearest crystals, PBE0-D4 are single points on those structures. The compound is taken to stay this crystal and to evaporate whole: melting, other crystal forms, the loss of a ligand and decomposition weren't calculated, so a value doesn't show that it can be sublimed. In a check against measurements, rev-vdW-DF2 met our marks for enthalpies and temperatures, but missed our mark for changes between like compounds. They're mostly halides, carbonyls, cyclopentadienyls and β-diketonates, with no amide or alkoxide. Some vibrations, single points and gases' shapes were redone after its first scores. On 69 measured crystals the enthalpy's mean error was 13% in rev-vdW-DF2, 13% in r²SCAN-D4, 19% in r²SCAN+rVV10 and 11% in PBE0-D4, with biases of +8%, +3%, +17% and +3%. Part of that is the measurements', as two of one compound differ by 13% on average, in the 39 that have several. In rev-vdW-DF2 the change between 92 like pairs was off by 14 kJ/mol (81% of its mean size), with the right sign in 40 of the 53 changes of 10 kJ/mol or more. On 29, the kelvins at which a measured pressure is reached were off by 8%, 12%, 8% and 12%, in that order of methods, and the pressures by a mean 1.0, 1.6, 1.0 and 1.7 powers of ten. For the 16 metal-organics, hypothetical packings included, log10 of the calculated pressure over the measured one averaged +1.2, +1.9, +0.1 and +2.4, and 9 M(acac)3's entropies of sublimation were 12 to 20% too high, which r²SCAN+rVV10's high enthalpies offset. Hypothetical packings were off by 24% in 25 enthalpies and 15% in 6 temperatures, in rev-vdW-DF2. The worst temperature, ZrBr4's, was off by -44%."], "members": [{"member": "Ti(C6H6NO)2(NMe2)2 (C6H6NO is Cc1cccc([O-])n1; NMe2 is C[N-]C) in P-1, COD 7035135", "rev-vdW-DF2": 127.7, "r²SCAN-D4": 119.1, "r²SCAN+rVV10": 135.4, "PBE0-D4": 112.4}, {"member": "Ti(C8H14NO2)2(NEt2)2 (C8H14NO2 is COCCN=C(C)C=C(C)[O-]; NEt2 is CC[N-]CC) in P2_1/c, hypothetical, packed as its analogue in COD 7028785", "rev-vdW-DF2": 154.0, "r²SCAN-D4": 133.7, "r²SCAN+rVV10": 160.7, "PBE0-D4": 121.1}, {"member": "Ti(C12H14NO)2(NMe2)2 (C12H14NO is CC([O-])=CC(C)=Nc1ccc(C)cc1; NMe2 is C[N-]C) in P2_1/c, hypothetical, packed as its analogue in COD 1512971", "rev-vdW-DF2": 157.8, "r²SCAN-D4": 143.5, "r²SCAN+rVV10": 166.8, "PBE0-D4": 134.6}, {"member": "Ti(C9H16NO2)2(NEt2)2 (C9H16NO2 is COCCCN=C(C)C=C(C)[O-]; NEt2 is CC[N-]CC) in C2/c, hypothetical, packed as its analogue in COD 7028786", "rev-vdW-DF2": 160.7, "r²SCAN-D4": 141.8, "r²SCAN+rVV10": 168.8, "PBE0-D4": 129.5}], "agreement": {"margin": 2.0, "all methods": {"on_each_member's_sign": {"agree": 4, "disagree": 0}, "on_each_pair's_order": {"agree": 5, "disagree": 1}}, "r²SCAN-D4 against rev-vdW-DF2": {"on_each_member's_sign": {"agree": 4, "disagree": 0}, "on_each_pair's_order": {"agree": 5, "disagree": 0, "too_close_to_tell": 1}, "mean_difference": -15.5, "mean_absolute_difference_as_percent_of_the_mean_size": 10.3, "mean_absolute_difference_in_changes_between_members_as_percent_of_their_mean_size": 38.6}, "r²SCAN+rVV10 against rev-vdW-DF2": {"on_each_member's_sign": {"agree": 4, "disagree": 0}, "on_each_pair's_order": {"agree": 5, "disagree": 0, "too_close_to_tell": 1}, "mean_difference": 7.88, "mean_absolute_difference_as_percent_of_the_mean_size": 5.2, "mean_absolute_difference_in_changes_between_members_as_percent_of_their_mean_size": 7.1}, "PBE0-D4 against rev-vdW-DF2": {"on_each_member's_sign": {"agree": 4, "disagree": 0}, "on_each_pair's_order": {"agree": 5, "disagree": 1}, "mean_difference": -25.7, "mean_absolute_difference_as_percent_of_the_mean_size": 17.1, "mean_absolute_difference_in_changes_between_members_as_percent_of_their_mean_size": 59.1}}}]}